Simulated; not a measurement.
{"formula": "La2IrAgAl", "space_group": "P2_1/m", "property": "Bader charges", "method": {"name": "r²SCAN, with Bader's analysis of the density", "program": "our DFT code", "known_error": "In our tests on over 100 crystals, our DFT code's and VASP's mean charges of an element differed by 0.01 e in the median, and by about 0.3 e at most, in perchlorates, where our DFT code's match a calculation with all the electrons."}, "notes": ["A Bader charge is not an oxidation state: in a salt it's usually smaller, and in an alloy it also counts how the atoms share the space.", "Our own script averages the atoms' charges, and gives any maximum of the density on a bond between two like atoms of a non-metal or metalloid to those atoms.", "Electrons between the atoms, as in an electride, count as an atom's unless the density has a maximum there.", "The values leave out spin–orbit coupling."], "values": {"mean_charges_e": {"La": 1.35, "Ir": -2.1, "Ag": -1.53, "Al": 0.92}, "mean_basin_volumes_Å3": {"La": 24.3, "Ir": 29.6, "Ag": 31.9, "Al": 14.1}}, "structure": {"cell": {"a": 7.658, "b": 4.477, "c": 7.74, "beta": 110.65}, "sites": [["La", "2e", 0.1141, 0.25, 0.3437], ["La", "2e", 0.2815, 0.25, 0.9606], ["Ir", "2e", 0.868, 0.25, 0.8919], ["Ag", "2e", 0.652, 0.25, 0.3471], ["Al", "2e", 0.5493, 0.25, 0.6559]], "relaxed_in": "r²SCAN", "starting_structure": "a calculated one from the Alexandria database"}, "ground_state": {"method": "r²SCAN", "program": "our DFT code", "energy_above_hull_meV_per_atom": 64, "magnetic_order": "none"}, "run_times": {"this_property": ["Our DFT code, r²SCAN single point with Bader charges (10 atoms, 378 k-points): 22 s on 16 vCPUs (AMD EPYC)."]}}